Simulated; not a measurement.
{"material": "amorphous In₅₆Ga₃₀Zn₁₄ oxide", "family": "amorphous oxide semiconductors", "design": {"base": "In", "second": "Ga", "second_percent": 30, "third": "Zn", "third_percent": 14, "fourth": null, "fourth_percent": 0}, "nominal_atomic_percent": {"Ga": 12.35, "In": 23.05, "O": 58.85, "Zn": 5.76}, "method": "One cell of this glass, which learned potentials quenched from the melt and DFT then relaxed. One cell's values scatter about the glass's. Springs kept the hot anions from pairing. So fast a quench leaves more disorder than a real glass has, and the composition may really crystallise or unmix. VASP then calculated the cells in r²SCAN+rVV10 at one k-point, without spin. A cell counts as relaxed if no force is over 0.15 eV/Å. A learned potential proposes how the ions follow a strain or a field, and directions in which it slides are pinned. That can leave one cell's modulus a fifth too high. The moduli are Voigt's averages, an upper bound. Neighbours are counted within 1.32 times the cation's usual distance to its three nearest anions, and their means are over the cations. The mean bond length averages each kind of bond's median. The formation energy is from the elements' crystals and molecules, whose runs had their own cutoff and k-meshes, with no correction. The electrons' responses are plain r²SCAN's. ε∞ is from our DFT code, by perturbation theory on a 3×3×3 mesh, with the cells as VASP had relaxed them. The ions' part of κ is VASP's, with Born charges from a finite field at one k-point. The spectrum is VASP's, of independent electrons on a 3×3×3 mesh, with the empty bands raised by HSE06's shift. Tauc's line is fitted where α is 30,000 to 200,000 per cm, and no gap is given where it ends well below the cells' lowest transitions. The index is at 633 nm, from our DFT code's ε∞, with that spectrum's dispersion.", "check_against_measurements": {"summary": "Against measurements on dense films and bulk glasses of oxides and oxynitrides, this method's mean error, and its root-mean-square error in a change, were: density 1% low and 5% (45 cases); Young's modulus 18% low and 21% (29 cases); index 1% high and 3% (34 cases); dielectric constant κ 3% low and 37% (76 cases); Tauc gap 13% low and 23% (31 cases, and 1 with no value). Over amorphous materials of all sorts, they were 1% high and 2% for 50 bond lengths, and 1% high and 13% for 53 coordination numbers. No formation energy or thermal conductivity was compared. Those cases had ε∞ from VASP's finite field at one k-point, so the index and κ with our DFT code's ε∞ haven't been compared with measurements.", "properties": {"density": {"bar": "met", "least_change_taken_as_resolved": "12%"}, "Young's modulus": {"bar": "missed, with an error in a change of 21% (23% among films), against a bar of 11% and 64% for predicting no change", "least_change_taken_as_resolved": "26%"}, "refractive index": {"bar": "missed, with an error in a change of 4.1% among films, against a bar of 3.5% and 19% for predicting no change", "least_change_taken_as_resolved": "7%"}, "dielectric constant κ": {"bar": "missed, with an error in a change of 37% (45% among films), against a bar of 15% and 90% for predicting no change", "least_change_taken_as_resolved": "57%"}, "mean bond length": {"bar": "missed, with an error in a change of 2.7% among films, against a bar of 2% and 22% for predicting no change", "least_change_taken_as_resolved": "4%"}, "mean coordination number": {"bar": "missed, with an error in a change of 13% (15% among films), against a bar of 10% and 69% for predicting no change", "least_change_taken_as_resolved": "17%"}}}, "atoms_in_the_cell": {"Ga": 13, "In": 23, "O": 60, "Zn": 6}, "density_g_per_cm3": 6.24, "youngs_modulus_gpa": 105.492, "mean_coordination": 5.048, "mean_bond_length_angstrom": 2.067, "formation_energy_ev_per_atom": -1.829, "static_dielectric_constant": 14.425, "refractive_index": 2.107, "bulk_modulus_gpa": 101.407, "shear_modulus_gpa": 39.76, "electronic_dielectric_constant": 4.194, "hse06_gap_between_levels_at_gamma_ev": 2.117, "failures": [], "structure_from_the_learned_potential": {"cubic_cell_side_angstrom": 10.962, "positions_angstrom": {"Ga": [[3.013, 4.741, 5.023], [3.528, 9.83, 4.707], [9.703, 8.045, 3.982], [10.633, 8.667, 0.937], [7.259, 10.014, 10.829], [9.534, 1.603, 6.709], [4.351, 10.951, 0.18], [3.394, 2.05, 8.862], [4.688, 8.482, 1.931], [7.994, 4.319, 7.456], [0.333, 6.593, 9.174], [6.64, 0.803, 5.542], [6.251, 0.032, 2.623]], "In": [[5.56, 6.147, 7.084], [9.56, 9.894, 9.148], [0.954, 10.542, 3.435], [10.39, 5.39, 0.679], [6.799, 1.643, 9.022], [6.187, 3.687, 4.473], [8.75, 2.163, 0.579], [9.122, 0.741, 3.703], [5.786, 4.549, 10.151], [1.705, 1.888, 5.967], [0.179, 4.748, 6.165], [1.662, 6.916, 2.744], [5.67, 9.513, 7.918], [1.03, 0.719, 0.311], [3.875, 7.295, 10.272], [7.203, 6.618, 2.047], [6.3, 8.469, 4.668], [2.3, 10.131, 8.489], [1.977, 7.504, 6.01], [7.943, 7.083, 9.836], [0.595, 3.137, 2.764], [2.472, 4.192, 0.243], [3.665, 2.066, 3.035]], "O": [[10.431, 3.83, 4.427], [4.446, 4.282, 0.8], [9.197, 5.357, 6.58], [5.017, 2.815, 8.956], [10.492, 4.95, 9.594], [5.481, 1.742, 4.391], [9.427, 10.772, 7.28], [6.444, 4.385, 6.351], [3.89, 9.196, 0.446], [5.478, 7.158, 3.067], [0.005, 2.771, 7.158], [7.229, 8.935, 9.24], [2.679, 0.456, 4.3], [2.163, 3.033, 4.211], [3.37, 7.006, 1.624], [9.682, 3.716, 1.76], [2.376, 3.953, 6.585], [0.981, 9.877, 1.443], [9.038, 9.111, 0.172], [7.129, 10.454, 4.298], [3.829, 6.298, 5.882], [0.281, 7.275, 10.913], [2.131, 3.314, 9.336], [7.999, 7.512, 3.789], [10.944, 0.806, 5.335], [4.5, 5.736, 8.793], [7.197, 5.493, 8.672], [5.918, 6.698, 0.113], [8.369, 2.597, 7.887], [10.351, 7.911, 5.685], [1.614, 9.427, 6.657], [9.993, 9.834, 3.836], [7.254, 3.12, 10.516], [10.631, 7.465, 2.485], [9.689, 7.688, 8.624], [2.143, 8.663, 4.076], [4.751, 9.304, 5.94], [6.321, 0.431, 7.267], [4.78, 9.707, 3.333], [2.84, 0.987, 7.466], [10.812, 1.185, 2.496], [10.637, 2.097, 10.601], [6.882, 7.751, 6.633], [8.227, 1.83, 5.28], [2.171, 2.317, 1.44], [1.534, 5.891, 4.613], [2.951, 0.666, 10.142], [7.765, 1.117, 2.169], [3.855, 8.716, 8.646], [8.297, 0.475, 10.144], [7.214, 4.692, 3.039], [1.226, 4.991, 1.767], [5.721, 10.928, 9.943], [6.481, 9.484, 1.459], [2.218, 5.991, 9.952], [4.312, 4.281, 3.734], [8.543, 6.233, 0.625], [4.84, 0.928, 1.709], [1.106, 6.242, 7.487], [0.589, 10.263, 9.641]], "Zn": [[2.721, 5.022, 8.228], [8.89, 7.266, 6.838], [4.515, 5.53, 2.252], [0.081, 3.156, 9.075], [10.716, 9.862, 6.132], [8.932, 4.285, 3.515]]}}, "structure_relaxed_by_dft": {"cubic_cell_side_angstrom": 10.925, "positions_angstrom": {"Ga": [[3.024, 4.697, 5.013], [3.506, 9.826, 4.719], [9.633, 8.051, 3.924], [10.559, 8.671, 1.053], [7.223, 9.978, 10.824], [9.419, 1.606, 6.727], [4.315, 0.007, 0.182], [3.371, 2.07, 8.788], [4.661, 8.458, 1.945], [7.994, 4.339, 7.435], [0.343, 6.61, 9.149], [6.622, 0.752, 5.54], [6.211, 0.046, 2.655]], "In": [[5.559, 6.113, 7.09], [9.523, 9.874, 9.159], [0.94, 10.496, 3.383], [10.371, 5.425, 0.697], [6.761, 1.645, 9.031], [6.221, 3.605, 4.452], [8.731, 2.173, 0.608], [9.093, 0.673, 3.672], [5.77, 4.548, 10.151], [1.673, 1.825, 5.896], [0.212, 4.729, 6.128], [1.664, 6.887, 2.745], [5.664, 9.459, 7.909], [1.013, 0.734, 0.302], [3.848, 7.27, 10.266], [7.159, 6.615, 2.043], [6.266, 8.41, 4.676], [2.33, 10.105, 8.492], [2.072, 7.476, 6.004], [7.961, 7.068, 9.807], [0.575, 3.135, 2.737], [2.461, 4.169, 0.238], [3.646, 2.086, 3.004]], "O": [[10.377, 3.81, 4.419], [4.423, 4.234, 0.82], [9.216, 5.372, 6.571], [5.0, 2.835, 8.906], [10.435, 4.966, 9.553], [5.478, 1.665, 4.345], [9.4, 10.752, 7.28], [6.459, 4.38, 6.307], [3.861, 9.173, 0.453], [5.434, 7.125, 3.099], [0.002, 2.684, 7.077], [7.208, 8.901, 9.224], [2.67, 0.482, 4.274], [2.128, 3.028, 4.195], [3.363, 6.969, 1.624], [9.649, 3.745, 1.75], [2.362, 3.92, 6.577], [1.068, 9.826, 1.397], [8.984, 9.069, 0.196], [7.162, 10.364, 4.32], [3.864, 6.263, 5.853], [0.25, 7.312, 10.889], [2.099, 3.315, 9.288], [7.951, 7.419, 3.824], [10.905, 0.612, 5.178], [4.476, 5.713, 8.787], [7.175, 5.495, 8.649], [5.883, 6.674, 0.141], [8.334, 2.614, 7.908], [10.266, 8.032, 5.632], [1.685, 9.387, 6.655], [9.884, 9.718, 3.237], [7.211, 3.113, 10.519], [10.572, 7.296, 2.485], [9.676, 7.707, 8.578], [2.129, 8.64, 4.065], [4.724, 9.266, 5.952], [6.318, 0.422, 7.276], [4.77, 9.691, 3.354], [2.833, 0.98, 7.401], [10.756, 1.199, 2.418], [10.588, 2.111, 10.542], [6.86, 7.737, 6.643], [8.196, 1.814, 5.257], [2.163, 2.303, 1.419], [1.552, 5.873, 4.619], [2.934, 0.687, 10.079], [7.707, 1.149, 2.194], [3.85, 8.659, 8.627], [8.269, 0.487, 10.144], [7.163, 4.679, 3.013], [1.247, 4.971, 1.767], [5.694, 10.885, 9.912], [6.453, 9.433, 1.493], [2.187, 5.986, 9.936], [4.327, 4.206, 3.738], [8.498, 6.198, 0.63], [4.807, 0.936, 1.704], [1.117, 6.253, 7.45], [0.583, 10.288, 9.567]], "Zn": [[2.701, 5.02, 8.211], [8.863, 7.284, 6.802], [4.514, 5.491, 2.268], [0.059, 3.168, 9.013], [10.753, 9.83, 6.239], [8.901, 4.332, 3.489]]}}, "run_times": ["r²SCAN response to a field in our DFT code, 4 runs (102 atoms): 27 to 31 s each on one H100."]}